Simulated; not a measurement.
{"formula": "YTiNi2", "space_group": "P4/mmm", "property": "plasma frequency and Fermi velocity", "method": {"name": "r²SCAN", "program": "The DFT code and BoltzTraP2 26.3.1", "known_error": "In our tests on 28 metals, its plasma frequencies missed the measured ones by 13% in the median and were mostly too high, most of all in the magnets Fe and FeSn, at 1.7 and 2.6 times the measured."}, "notes": ["BoltzTraP2 interpolated the bands from 288 irreducible k-points. The sums over the Fermi surface are at 300 K, without spin–orbit coupling. The plasma frequency is Drude's, unscreened. All electrons are taken to have one mean free path λ, which isn't calculated. Correlations that make electrons heavier are left out."], "structure": {"cell": {"a": 3.092, "c": 6.711}, "sites": [["Y", "1a", 0, 0, 0], ["Ti", "1b", 0, 0, 0.5], ["Ni", "2h", 0.5, 0.5, 0.307]], "relaxed_in": "r²SCAN", "starting_structure": "a calculated one from the Alexandria database"}, "values": {"plasma_frequency_eV": 4.36, "rms_fermi_velocity_1e5_m_per_s": 4.35, "resistivity_times_mean_free_path_1e-16_ohm_m2": 12.2, "lowest_plasma_frequency_eV": 2.85, "highest_plasma_frequency_eV": 4.95, "resistivity_times_mean_free_path_along_best_axis_1e-16_ohm_m2": 9.55, "resistivity_times_mean_free_path_along_worst_axis_1e-16_ohm_m2": 26.9}, "ground_state": {"method": "r²SCAN", "program": "dft", "energy_above_hull_meV_per_atom": 59, "magnetic_order": "none"}, "notes_on_the_results": {"notes": ["The plasma frequency is 4.95 eV in the ab plane and 2.85 along c, with a root mean square of 4.36. On their own k-mesh, these sums have 0.62 states per eV and atom at the Fermi level.", "The resistivity times λ is 9.55 × 10⁻¹⁶ Ω m² in the ab plane and 26.9 along c, with a harmonic mean of 12.2."]}, "run_times": {"this_property": ["r²SCAN single point with band energies, 3 runs (4 atoms, 648 k-points): from 7 s (bands at 320 k-points) to 12 s (bands at 288 k-points) on 4 vCPUs, summing to 29 s.", "BoltzTraP2, band interpolation and Boltzmann transport, 2 runs (4 atoms, 4 bands): 4 s (288 irreducible k-points) and 5 s (126 irreducible k-points) on 4 vCPUs (Intel Xeon).", "Together these used 2.5 vCPU-minutes."]}}